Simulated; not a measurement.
{"series": "Hf0.5Zr0.5O2 with 2 X on cation sites and 1 anion vacancy, in a cell of 32 formula units, as a (001) film at -3% strain", "what_changes": "the element X", "about": "These values are gathered from the members' own records, and the series may have further members that aren't given here. A pair of members is compared in the methods that have both. The methods disagree on it if two put it in opposite orders, each by more than any stated margin, and it's otherwise too close to tell if one is within that margin. Signs are counted likewise. A percentage is null where the mean size is within the margin. Agreement between methods doesn't show that they're right.", "quantities": [{"quantity": "the monoclinic (P2₁/c) phase's energy over that of the polar phase in the film's named orientation, in meV per formula unit", "methods_and_checks": ["DFT, from structures that the learned potential PET-MAD proposed. Each semilocal functional has its own relaxations, and any other method is a single point on those of r²SCAN+rVV10. A film is a bulk cell, strained from its own composition's stress-free polar phase. This phase takes its lowest orientation on that plane in r²SCAN+rVV10, while the polar one that it's set against isn't turned. The other methods mostly keep that orientation, which needn't be their lowest. The nearest checks against measurements follow, for r²SCAN+rVV10. The tetragonal phase's energy over the monoclinic's at 0 K, against the heats of that change in hot HfO2 and ZrO2: 28% too high on 2 values (mark 30%); the change is 98% off. This missed our marks. Whether the dopants with which one lab found a high remanent polarisation (Y, La, Sr, Ba, Nd, Sm and Er) favour polar over monoclinic HfO2, at 6.25%, more than those with a low one (Al, Ga, In, Mg, Co and Ni): 42 of 42 pairs go the right way. This met our marks. The order within either group wasn't tested. Which way HfO2's phases move with more Y, Sr, Ba, Mg or Ce, against experiment: 5 of 6 go the right way. This met our marks. The wrong one is Mg's."], "members": [{"member": "Al", "r²SCAN+rVV10": -28.2, "r²SCAN": -43.4, "PBEsol": -42.1, "LDA": -28.4, "HSE06": -51.2}, {"member": "Y", "r²SCAN+rVV10": -11.1, "r²SCAN": -28.5, "PBEsol": -27.2, "LDA": -12.5, "HSE06": -35.7}, {"member": "La", "r²SCAN+rVV10": -1.9, "r²SCAN": -15.5, "PBEsol": -15.4, "LDA": -2.9, "HSE06": -20.6}, {"member": "Gd", "r²SCAN+rVV10": -6.3, "r²SCAN": -24.9, "PBEsol": -23.7, "LDA": -8.6, "HSE06": -32.4}, {"member": "Ga", "r²SCAN+rVV10": -31.1, "r²SCAN": -46.2, "PBEsol": -45.1, "LDA": -31.4, "HSE06": -53.7}, {"member": "Sc", "r²SCAN+rVV10": -28.6, "r²SCAN": -44.2, "PBEsol": -42.9, "LDA": -29.9, "HSE06": -50.2}], "agreement": {"margin": 2.0, "all methods": {"on_each_member's_sign": {"agree": 5, "disagree": 0, "too_close_to_tell": 1}, "on_each_pair's_order": {"agree": 13, "disagree": 0, "too_close_to_tell": 2}}, "r²SCAN against r²SCAN+rVV10": {"on_each_member's_sign": {"agree": 5, "disagree": 0, "too_close_to_tell": 1}, "on_each_pair's_order": {"agree": 13, "disagree": 0, "too_close_to_tell": 2}, "mean_difference": -15.9, "mean_absolute_difference_as_percent_of_the_mean_size": 89.1, "mean_absolute_difference_in_changes_between_members_as_percent_of_their_mean_size": 14.0}, "PBEsol against r²SCAN+rVV10": {"on_each_member's_sign": {"agree": 5, "disagree": 0, "too_close_to_tell": 1}, "on_each_pair's_order": {"agree": 14, "disagree": 0, "too_close_to_tell": 1}, "mean_difference": -14.9, "mean_absolute_difference_as_percent_of_the_mean_size": 83.2, "mean_absolute_difference_in_changes_between_members_as_percent_of_their_mean_size": 11.5}, "LDA against r²SCAN+rVV10": {"on_each_member's_sign": {"agree": 5, "disagree": 0, "too_close_to_tell": 1}, "on_each_pair's_order": {"agree": 13, "disagree": 0, "too_close_to_tell": 2}, "mean_difference": -1.08, "mean_absolute_difference_as_percent_of_the_mean_size": 6.1, "mean_absolute_difference_in_changes_between_members_as_percent_of_their_mean_size": 6.1}, "HSE06 against r²SCAN+rVV10": {"on_each_member's_sign": {"agree": 5, "disagree": 0, "too_close_to_tell": 1}, "on_each_pair's_order": {"agree": 14, "disagree": 0, "too_close_to_tell": 1}, "mean_difference": -22.8, "mean_absolute_difference_as_percent_of_the_mean_size": 127.4, "mean_absolute_difference_in_changes_between_members_as_percent_of_their_mean_size": 20.2}}}, {"quantity": "the tetragonal (P4₂/nmc) phase's energy over that of the polar phase in the film's named orientation, in meV per formula unit", "methods_and_checks": ["DFT, from structures that the learned potential PET-MAD proposed. Each semilocal functional has its own relaxations, and any other method is a single point on those of r²SCAN+rVV10. A film is a bulk cell, strained from its own composition's stress-free polar phase. This phase takes its lowest orientation on that plane in r²SCAN+rVV10, while the polar one that it's set against isn't turned. The other methods mostly keep that orientation, which needn't be their lowest. The nearest checks against measurements follow, for r²SCAN+rVV10. The tetragonal phase's energy over the monoclinic's at 0 K, against the heats of that change in hot HfO2 and ZrO2: 28% too high on 2 values (mark 30%); the change is 98% off. This missed our marks. Whether the dopants with which one lab found a high remanent polarisation (Y, La, Sr, Ba, Nd, Sm and Er) favour polar over monoclinic HfO2, at 6.25%, more than those with a low one (Al, Ga, In, Mg, Co and Ni): 42 of 42 pairs go the right way. This met our marks. The order within either group wasn't tested. Which way HfO2's phases move with more Y, Sr, Ba, Mg or Ce, against experiment: 5 of 6 go the right way. This met our marks. The wrong one is Mg's."], "members": [{"member": "Al", "note": "Its own record lists a doubt. The cell that is listed as tetragonal is so only on average. It has distorted with the cell's own period, and only 65% of the Hf and Zr that could have eight bonds keep them. An undistorted tetragonal phase would lie higher.", "r²SCAN+rVV10": -22.0, "r²SCAN": -22.7, "PBEsol": -19.9, "LDA": -28.3, "HSE06": -27.1}, {"member": "Y", "r²SCAN+rVV10": -10.6, "r²SCAN": -4.9, "PBEsol": -11.5, "LDA": -29.8, "HSE06": -12.0}, {"member": "La", "note": "Its own record lists a doubt. The cell that is listed as tetragonal is so only on average. It has distorted with the cell's own period, and only 65% of the Hf and Zr that could have eight bonds keep them. An undistorted tetragonal phase would lie higher. In r²SCAN, the tetragonal phase relaxed to a structure nearer to the polar phase.", "r²SCAN+rVV10": -6.3, "PBEsol": -9.4, "LDA": -18.3, "HSE06": -14.0}, {"member": "Gd", "r²SCAN+rVV10": -13.1, "r²SCAN": -9.4, "PBEsol": -14.4, "LDA": -32.4, "HSE06": -14.9}, {"member": "Ga", "note": "Its own record lists a doubt. Of the Hf and Zr that could have eight bonds in the tetragonal cell, fewer keep them in r²SCAN (53%) than in r²SCAN+rVV10 (99%). So that cell has distorted there, and part of the difference between the functionals is one of structure.", "r²SCAN+rVV10": -20.8, "PBEsol": -19.9, "LDA": -33.9, "HSE06": -23.7}, {"member": "Sc", "r²SCAN+rVV10": -2.1, "r²SCAN": 3.6, "PBEsol": -2.3, "LDA": -19.3, "HSE06": -3.1}]}, {"quantity": "the best-oriented polar phase's energy over that of the polar phase in the film's named orientation, in meV per formula unit", "methods_and_checks": ["DFT, from structures that the learned potential PET-MAD proposed. Each semilocal functional has its own relaxations, and any other method is a single point on those of r²SCAN+rVV10. A film is a bulk cell, strained from its own composition's stress-free polar phase. This phase takes its lowest orientation on that plane in r²SCAN+rVV10, while the polar one that it's set against isn't turned. The other methods mostly keep that orientation, which needn't be their lowest. The nearest checks against measurements follow, for r²SCAN+rVV10. The tetragonal phase's energy over the monoclinic's at 0 K, against the heats of that change in hot HfO2 and ZrO2: 28% too high on 2 values (mark 30%); the change is 98% off. This missed our marks. Whether the dopants with which one lab found a high remanent polarisation (Y, La, Sr, Ba, Nd, Sm and Er) favour polar over monoclinic HfO2, at 6.25%, more than those with a low one (Al, Ga, In, Mg, Co and Ni): 42 of 42 pairs go the right way. This met our marks. The order within either group wasn't tested. Which way HfO2's phases move with more Y, Sr, Ba, Mg or Ce, against experiment: 5 of 6 go the right way. This met our marks. The wrong one is Mg's."], "members": [{"member": "Al", "r²SCAN+rVV10": -56.7, "r²SCAN": -54.3, "PBEsol": -54.4, "LDA": -58.1, "HSE06": -60.8}, {"member": "Y", "r²SCAN+rVV10": -62.5, "r²SCAN": -60.2, "PBEsol": -59.2, "LDA": -62.3, "HSE06": -63.6}, {"member": "La", "r²SCAN+rVV10": -56.6, "r²SCAN": -54.7, "PBEsol": -54.1, "LDA": -56.7, "HSE06": -59.7}, {"member": "Gd", "r²SCAN+rVV10": -61.9, "r²SCAN": -59.8, "PBEsol": -58.8, "LDA": -61.7, "HSE06": -63.8}, {"member": "Ga", "r²SCAN+rVV10": -59.0, "r²SCAN": -55.9, "PBEsol": -56.4, "LDA": -59.7, "HSE06": -62.7}, {"member": "Sc", "r²SCAN+rVV10": -63.2, "r²SCAN": -60.9, "PBEsol": -59.9, "LDA": -63.0, "HSE06": -64.7}], "agreement": {"margin": 2.0, "all methods": {"on_each_member's_sign": {"agree": 6, "disagree": 0}, "on_each_pair's_order": {"agree": 6, "disagree": 0, "too_close_to_tell": 9}}, "r²SCAN against r²SCAN+rVV10": {"on_each_member's_sign": {"agree": 6, "disagree": 0}, "on_each_pair's_order": {"agree": 9, "disagree": 0, "too_close_to_tell": 6}, "mean_difference": 2.35, "mean_absolute_difference_as_percent_of_the_mean_size": 3.9, "mean_absolute_difference_in_changes_between_members_as_percent_of_their_mean_size": 12.9}, "PBEsol against r²SCAN+rVV10": {"on_each_member's_sign": {"agree": 6, "disagree": 0}, "on_each_pair's_order": {"agree": 10, "disagree": 0, "too_close_to_tell": 5}, "mean_difference": 2.85, "mean_absolute_difference_as_percent_of_the_mean_size": 4.8, "mean_absolute_difference_in_changes_between_members_as_percent_of_their_mean_size": 14.8}, "LDA against r²SCAN+rVV10": {"on_each_member's_sign": {"agree": 6, "disagree": 0}, "on_each_pair's_order": {"agree": 9, "disagree": 0, "too_close_to_tell": 6}, "mean_difference": -0.267, "mean_absolute_difference_as_percent_of_the_mean_size": 0.8, "mean_absolute_difference_in_changes_between_members_as_percent_of_their_mean_size": 20.6}, "HSE06 against r²SCAN+rVV10": {"on_each_member's_sign": {"agree": 6, "disagree": 0}, "on_each_pair's_order": {"agree": 7, "disagree": 0, "too_close_to_tell": 8}, "mean_difference": -2.57, "mean_absolute_difference_as_percent_of_the_mean_size": 4.3, "mean_absolute_difference_in_changes_between_members_as_percent_of_their_mean_size": 42.8}}}, {"quantity": "the polar phase's gap, in eV", "methods_and_checks": ["DFT, from structures that the learned potential PET-MAD proposed. Each semilocal functional has its own relaxations, and any other method is a single point on those of r²SCAN+rVV10. A film is a bulk cell, strained from its own composition's stress-free polar phase. The gap counts a defect's level. The nearest checks against measurements follow. The HSE06 gap, against a film of Hf0.5Zr0.5O2: 6% too high on 1 value (mark 10%). This met our marks."], "members": [{"member": "Al", "r²SCAN+rVV10": 4.17, "r²SCAN": 4.17, "PBEsol": 3.68, "LDA": 3.68, "HSE06": 5.3}, {"member": "Y", "r²SCAN+rVV10": 3.79, "r²SCAN": 3.87, "PBEsol": 3.38, "LDA": 3.34, "HSE06": 4.9}, {"member": "La", "r²SCAN+rVV10": 4.19, "r²SCAN": 4.22, "PBEsol": 3.69, "LDA": 3.69, "HSE06": 5.28}, {"member": "Gd", "r²SCAN+rVV10": 3.79, "r²SCAN": 3.86, "PBEsol": 3.36, "LDA": 3.32, "HSE06": 4.89}, {"member": "Ga", "r²SCAN+rVV10": 4.17, "r²SCAN": 4.18, "PBEsol": 3.69, "LDA": 3.71, "HSE06": 5.3}, {"member": "Sc", "r²SCAN+rVV10": 3.86, "r²SCAN": 3.94, "PBEsol": 3.45, "LDA": 3.42, "HSE06": 5.01}], "agreement": {"margin": 0.03, "all methods": {"on_each_member's_sign": {"agree": 6, "disagree": 0}, "on_each_pair's_order": {"agree": 11, "disagree": 0, "too_close_to_tell": 4}}, "r²SCAN against r²SCAN+rVV10": {"on_each_member's_sign": {"agree": 6, "disagree": 0}, "on_each_pair's_order": {"agree": 11, "disagree": 0, "too_close_to_tell": 4}, "mean_difference": 0.045, "mean_absolute_difference_as_percent_of_the_mean_size": 1.1, "mean_absolute_difference_in_changes_between_members_as_percent_of_their_mean_size": 18.8}, "PBEsol against r²SCAN+rVV10": {"on_each_member's_sign": {"agree": 6, "disagree": 0}, "on_each_pair's_order": {"agree": 11, "disagree": 0, "too_close_to_tell": 4}, "mean_difference": -0.453, "mean_absolute_difference_as_percent_of_the_mean_size": 11.3, "mean_absolute_difference_in_changes_between_members_as_percent_of_their_mean_size": 21.4}, "LDA against r²SCAN+rVV10": {"on_each_member's_sign": {"agree": 6, "disagree": 0}, "on_each_pair's_order": {"agree": 11, "disagree": 0, "too_close_to_tell": 4}, "mean_difference": -0.468, "mean_absolute_difference_as_percent_of_the_mean_size": 11.7, "mean_absolute_difference_in_changes_between_members_as_percent_of_their_mean_size": 12.5}, "HSE06 against r²SCAN+rVV10": {"on_each_member's_sign": {"agree": 6, "disagree": 0}, "on_each_pair's_order": {"agree": 11, "disagree": 0, "too_close_to_tell": 4}, "mean_difference": 1.12, "mean_absolute_difference_as_percent_of_the_mean_size": 28.0, "mean_absolute_difference_in_changes_between_members_as_percent_of_their_mean_size": 11.9}}}, {"quantity": "the barrier to uniform reversal by the tetragonal structure, in meV per formula unit", "methods_and_checks": ["DFT, from structures that the learned potential PET-MAD proposed. Each semilocal functional has its own relaxations, and any other method is a single point on those of r²SCAN+rVV10. A film is a bulk cell, strained from its own composition's stress-free polar phase. A barrier is its top over the starting state, so it leaves out the larger climb from any lower structure on the way. Barriers have no measured values. The nearest checks against measurements follow, for r²SCAN+rVV10. The steepest slope of a uniform reversal's energy against its polarisation, on the route where it's least, against the coercive fields along c of (111) HfO2 films with Ce, Y or Zr: 7.7 times as large on 5 values (mark 50%). This missed our marks. Films switch by nuclei and moving walls."], "members": [{"member": "Al", "r²SCAN+rVV10": 74.5, "r²SCAN": 72.7, "PBEsol": 67.1, "LDA": 66.3, "HSE06": 69.0}, {"member": "Y", "r²SCAN+rVV10": 48.3, "r²SCAN": 49.2, "PBEsol": 43.2, "LDA": 35.8, "HSE06": 43.8}, {"member": "La", "note": "Its own record lists a doubt. In LDA, the reversed state of the route by the tetragonal structure relaxed to a structure nearer to the tetragonal phase.", "r²SCAN+rVV10": 67.6, "r²SCAN": 66.5, "PBEsol": 55.9, "HSE06": 57.2}, {"member": "Gd", "r²SCAN+rVV10": 52.2, "r²SCAN": 52.7, "PBEsol": 45.8, "LDA": 37.9, "HSE06": 47.2}, {"member": "Ga", "r²SCAN+rVV10": 69.3, "r²SCAN": 67.9, "PBEsol": 62.9, "LDA": 62.0, "HSE06": 64.3}, {"member": "Sc", "r²SCAN+rVV10": 48.5, "r²SCAN": 49.4, "PBEsol": 44.3, "LDA": 38.4, "HSE06": 43.8}], "agreement": {"margin": 2.0, "all methods": {"on_each_member's_sign": {"agree": 6, "disagree": 0}, "on_each_pair's_order": {"agree": 12, "disagree": 0, "too_close_to_tell": 3}}, "r²SCAN against r²SCAN+rVV10": {"on_each_member's_sign": {"agree": 6, "disagree": 0}, "on_each_pair's_order": {"agree": 13, "disagree": 0, "too_close_to_tell": 2}, "mean_difference": -0.333, "mean_absolute_difference_as_percent_of_the_mean_size": 1.8, "mean_absolute_difference_in_changes_between_members_as_percent_of_their_mean_size": 10.5}, "PBEsol against r²SCAN+rVV10": {"on_each_member's_sign": {"agree": 6, "disagree": 0}, "on_each_pair's_order": {"agree": 12, "disagree": 0, "too_close_to_tell": 3}, "mean_difference": -6.87, "mean_absolute_difference_as_percent_of_the_mean_size": 11.4, "mean_absolute_difference_in_changes_between_members_as_percent_of_their_mean_size": 21.3}, "HSE06 against r²SCAN+rVV10": {"on_each_member's_sign": {"agree": 6, "disagree": 0}, "on_each_pair's_order": {"agree": 13, "disagree": 0, "too_close_to_tell": 2}, "mean_difference": -5.85, "mean_absolute_difference_as_percent_of_the_mean_size": 9.7, "mean_absolute_difference_in_changes_between_members_as_percent_of_their_mean_size": 15.3}, "LDA against r²SCAN+rVV10": {"on_each_member's_sign": {"agree": 5, "disagree": 0}, "on_each_pair's_order": {"agree": 8, "disagree": 0, "too_close_to_tell": 2}, "mean_difference": -10.5, "mean_absolute_difference_as_percent_of_the_mean_size": 17.9, "mean_absolute_difference_in_changes_between_members_as_percent_of_their_mean_size": 25.0}}}, {"quantity": "the barrier to uniform reversal across the cation planes, in meV per formula unit", "methods_and_checks": ["DFT, from structures that the learned potential PET-MAD proposed. Each semilocal functional has its own relaxations, and any other method is a single point on those of r²SCAN+rVV10. A film is a bulk cell, strained from its own composition's stress-free polar phase. A barrier is its top over the starting state, so it leaves out the larger climb from any lower structure on the way. Barriers have no measured values. The nearest checks against measurements follow, for r²SCAN+rVV10. The steepest slope of a uniform reversal's energy against its polarisation, on the route where it's least, against the coercive fields along c of (111) HfO2 films with Ce, Y or Zr: 7.7 times as large on 5 values (mark 50%). This missed our marks. Films switch by nuclei and moving walls."], "members": [{"member": "Al", "r²SCAN+rVV10": 101.6, "r²SCAN": 111.9, "PBEsol": 101.2, "LDA": 100.1, "HSE06": 122.4}, {"member": "Y", "r²SCAN+rVV10": 114.0, "r²SCAN": 123.1, "PBEsol": 113.6, "LDA": 113.5, "HSE06": 135.4}, {"member": "La", "r²SCAN+rVV10": 105.5, "r²SCAN": 114.3, "PBEsol": 104.0, "LDA": 103.5, "HSE06": 125.5}, {"member": "Gd", "r²SCAN+rVV10": 109.7, "r²SCAN": 119.3, "PBEsol": 109.6, "LDA": 108.8, "HSE06": 130.8}, {"member": "Ga", "r²SCAN+rVV10": 100.9, "r²SCAN": 111.2, "PBEsol": 100.7, "LDA": 100.2, "HSE06": 121.8}, {"member": "Sc", "r²SCAN+rVV10": 108.0, "r²SCAN": 116.3, "PBEsol": 105.5, "LDA": 104.4, "HSE06": 126.2}], "agreement": {"margin": 2.0, "all methods": {"on_each_member's_sign": {"agree": 6, "disagree": 0}, "on_each_pair's_order": {"agree": 12, "disagree": 0, "too_close_to_tell": 3}}, "r²SCAN against r²SCAN+rVV10": {"on_each_member's_sign": {"agree": 6, "disagree": 0}, "on_each_pair's_order": {"agree": 12, "disagree": 0, "too_close_to_tell": 3}, "mean_difference": 9.4, "mean_absolute_difference_as_percent_of_the_mean_size": 8.8, "mean_absolute_difference_in_changes_between_members_as_percent_of_their_mean_size": 16.3}, "PBEsol against r²SCAN+rVV10": {"on_each_member's_sign": {"agree": 6, "disagree": 0}, "on_each_pair's_order": {"agree": 12, "disagree": 0, "too_close_to_tell": 3}, "mean_difference": -0.85, "mean_absolute_difference_as_percent_of_the_mean_size": 0.8, "mean_absolute_difference_in_changes_between_members_as_percent_of_their_mean_size": 17.2}, "LDA against r²SCAN+rVV10": {"on_each_member's_sign": {"agree": 6, "disagree": 0}, "on_each_pair's_order": {"agree": 12, "disagree": 0, "too_close_to_tell": 3}, "mean_difference": -1.53, "mean_absolute_difference_as_percent_of_the_mean_size": 1.4, "mean_absolute_difference_in_changes_between_members_as_percent_of_their_mean_size": 21.7}, "HSE06 against r²SCAN+rVV10": {"on_each_member's_sign": {"agree": 6, "disagree": 0}, "on_each_pair's_order": {"agree": 12, "disagree": 0, "too_close_to_tell": 3}, "mean_difference": 20.4, "mean_absolute_difference_as_percent_of_the_mean_size": 19.1, "mean_absolute_difference_in_changes_between_members_as_percent_of_their_mean_size": 21.0}}}, {"quantity": "the barrier on the lowest free path found, in meV per formula unit", "methods_and_checks": ["DFT, from structures that the learned potential PET-MAD proposed. Each semilocal functional has its own relaxations, and any other method is a single point on those of r²SCAN+rVV10. A film is a bulk cell, strained from its own composition's stress-free polar phase. A barrier is its top over the starting state, so it leaves out the larger climb from any lower structure on the way. On a free path the rows of atoms needn't reverse in step, so its barrier depends on the cell's size. The main method is r²SCAN+rVV10. The other methods have only the saddle that is highest in the main one. Barriers have no measured values. The nearest checks against measurements follow, for r²SCAN+rVV10. The steepest slope of a uniform reversal's energy against its polarisation, on the route where it's least, against the coercive fields along c of (111) HfO2 films with Ce, Y or Zr: 7.7 times as large on 5 values (mark 50%). This missed our marks. Films switch by nuclei and moving walls."], "members": [{"member": "Al", "r²SCAN+rVV10": 30.8, "r²SCAN": 31.9, "PBEsol": 29.7, "LDA": 31.7, "HSE06": 34.6}, {"member": "Y", "note": "Its own record lists a doubt. In PET-MAD the free path passes through a structure 32 meV per formula unit below both polar states. The barrier that is given counts from the start, and the climb out of that structure is larger.", "r²SCAN+rVV10": 25.5, "r²SCAN": 24.8, "PBEsol": 24.2, "LDA": 26.4, "HSE06": 26.1}, {"member": "La", "note": "Its own record lists a doubt. In PET-MAD the free path passes through a structure 28 meV per formula unit below both polar states. The barrier that is given counts from the start, and the climb out of that structure is larger.", "r²SCAN+rVV10": 23.6, "r²SCAN": 24.8, "PBEsol": 23.7, "LDA": 24.1, "HSE06": 28.0}, {"member": "Gd", "note": "Its own record lists a doubt. In PET-MAD the free path passes through a structure 32 meV per formula unit below both polar states. The barrier that is given counts from the start, and the climb out of that structure is larger.", "r²SCAN+rVV10": 24.7, "r²SCAN": 23.9, "PBEsol": 23.4, "LDA": 25.4, "HSE06": 25.0}, {"member": "Ga", "note": "Its own record lists a doubt. In PET-MAD the free path passes through a structure 44 meV per formula unit below both polar states. The barrier that is given counts from the start, and the climb out of that structure is larger.", "r²SCAN+rVV10": 27.4, "r²SCAN": 28.9, "PBEsol": 26.3, "LDA": 28.0, "HSE06": 31.8}, {"member": "Sc", "note": "Its own record lists a doubt. In PET-MAD the free path passes through a structure 44 meV per formula unit below both polar states. The barrier that is given counts from the start, and the climb out of that structure is larger.", "r²SCAN+rVV10": 26.2, "r²SCAN": 25.9, "PBEsol": 24.4, "LDA": 26.2, "HSE06": 27.5}], "agreement": {"margin": 2.0, "all methods": {"on_each_member's_sign": {"agree": 6, "disagree": 0}, "on_each_pair's_order": {"agree": 7, "disagree": 0, "too_close_to_tell": 8}}, "r²SCAN against r²SCAN+rVV10": {"on_each_member's_sign": {"agree": 6, "disagree": 0}, "on_each_pair's_order": {"agree": 7, "disagree": 0, "too_close_to_tell": 8}, "mean_difference": 0.333, "mean_absolute_difference_as_percent_of_the_mean_size": 3.5, "mean_absolute_difference_in_changes_between_members_as_percent_of_their_mean_size": 41.5}, "PBEsol against r²SCAN+rVV10": {"on_each_member's_sign": {"agree": 6, "disagree": 0}, "on_each_pair's_order": {"agree": 7, "disagree": 0, "too_close_to_tell": 8}, "mean_difference": -1.08, "mean_absolute_difference_as_percent_of_the_mean_size": 4.2, "mean_absolute_difference_in_changes_between_members_as_percent_of_their_mean_size": 23.0}, "LDA against r²SCAN+rVV10": {"on_each_member's_sign": {"agree": 6, "disagree": 0}, "on_each_pair's_order": {"agree": 8, "disagree": 0, "too_close_to_tell": 7}, "mean_difference": 0.6, "mean_absolute_difference_as_percent_of_the_mean_size": 2.3, "mean_absolute_difference_in_changes_between_members_as_percent_of_their_mean_size": 12.9}, "HSE06 against r²SCAN+rVV10": {"on_each_member's_sign": {"agree": 6, "disagree": 0}, "on_each_pair's_order": {"agree": 7, "disagree": 0, "too_close_to_tell": 8}, "mean_difference": 2.47, "mean_absolute_difference_as_percent_of_the_mean_size": 9.4, "mean_absolute_difference_in_changes_between_members_as_percent_of_their_mean_size": 76.8}}}, {"quantity": "the polarisation that reverses by the tetragonal structure, in μC/cm²", "methods_and_checks": ["DFT, from structures that the learned potential PET-MAD proposed. Each semilocal functional has its own relaxations, and any other method is a single point on those of r²SCAN+rVV10. A film is a bulk cell, strained from its own composition's stress-free polar phase. The nearest checks against measurements follow, for r²SCAN+rVV10. The polarisation by the tetragonal route, against spontaneous ones inferred from Y-doped HfO2 films: 12% off on 3 values (mark 20%). This met our marks. That polarisation, against √3 times the remanent one of (111) HfO2 films with Ce, Y or Zr: 2.1 times as large on 5 values (mark 20%); the changes are 46% off; 2 of 2 go the right way. This missed our marks. A remanent value counts only the part of a film that is polar and switches."], "members": [{"member": "Al", "r²SCAN+rVV10": 54.4, "r²SCAN": 53.2, "PBEsol": 54.9, "LDA": 55.5}, {"member": "Y", "r²SCAN+rVV10": 56.9, "r²SCAN": 55.8, "PBEsol": 57.2, "LDA": 57.5}, {"member": "La", "note": "Its own record lists a doubt. In LDA, the reversed state of the route by the tetragonal structure relaxed to a structure nearer to the tetragonal phase.", "r²SCAN+rVV10": 54.4, "r²SCAN": 54.1, "PBEsol": 50.5}, {"member": "Gd", "r²SCAN+rVV10": 56.9, "r²SCAN": 55.6, "PBEsol": 56.9, "LDA": 57.4}, {"member": "Ga", "r²SCAN+rVV10": 55.4, "r²SCAN": 54.2, "PBEsol": 55.8, "LDA": 56.3}, {"member": "Sc", "r²SCAN+rVV10": 58.9, "r²SCAN": 57.7, "PBEsol": 59.2, "LDA": 59.8}], "agreement": {"margin": 0.3, "all methods": {"on_each_member's_sign": {"agree": 6, "disagree": 0}, "on_each_pair's_order": {"agree": 12, "disagree": 1, "too_close_to_tell": 2}}, "r²SCAN against r²SCAN+rVV10": {"on_each_member's_sign": {"agree": 6, "disagree": 0}, "on_each_pair's_order": {"agree": 12, "disagree": 0, "too_close_to_tell": 3}, "mean_difference": -1.05, "mean_absolute_difference_as_percent_of_the_mean_size": 1.9, "mean_absolute_difference_in_changes_between_members_as_percent_of_their_mean_size": 16.8}, "PBEsol against r²SCAN+rVV10": {"on_each_member's_sign": {"agree": 6, "disagree": 0}, "on_each_pair's_order": {"agree": 13, "disagree": 0, "too_close_to_tell": 2}, "mean_difference": -0.4, "mean_absolute_difference_as_percent_of_the_mean_size": 1.6, "mean_absolute_difference_in_changes_between_members_as_percent_of_their_mean_size": 73.7}, "LDA against r²SCAN+rVV10": {"on_each_member's_sign": {"agree": 5, "disagree": 0}, "on_each_pair's_order": {"agree": 9, "disagree": 0, "too_close_to_tell": 1}, "mean_difference": 0.8, "mean_absolute_difference_as_percent_of_the_mean_size": 1.4, "mean_absolute_difference_in_changes_between_members_as_percent_of_their_mean_size": 14.3}}}, {"quantity": "the polarisation that reverses across the cation planes, in μC/cm²", "methods_and_checks": ["DFT, from structures that the learned potential PET-MAD proposed. Each semilocal functional has its own relaxations, and any other method is a single point on those of r²SCAN+rVV10. A film is a bulk cell, strained from its own composition's stress-free polar phase. The nearest checks against measurements follow, for r²SCAN+rVV10. The polarisation by the tetragonal route, against spontaneous ones inferred from Y-doped HfO2 films: 12% off on 3 values (mark 20%). This met our marks. That polarisation, against √3 times the remanent one of (111) HfO2 films with Ce, Y or Zr: 2.1 times as large on 5 values (mark 20%); the changes are 46% off; 2 of 2 go the right way. This missed our marks. A remanent value counts only the part of a film that is polar and switches."], "members": [{"member": "Al", "r²SCAN+rVV10": 70.4, "r²SCAN": 70.8, "PBEsol": 70.0, "LDA": 71.7}, {"member": "Y", "r²SCAN+rVV10": 65.4, "r²SCAN": 66.0, "PBEsol": 65.8, "LDA": 67.1}, {"member": "La", "r²SCAN+rVV10": 62.5, "r²SCAN": 63.4, "PBEsol": 63.3, "LDA": 64.5}, {"member": "Gd", "r²SCAN+rVV10": 64.6, "r²SCAN": 65.5, "PBEsol": 65.3, "LDA": 66.5}, {"member": "Ga", "r²SCAN+rVV10": 69.1, "r²SCAN": 69.6, "PBEsol": 68.9, "LDA": 70.8}, {"member": "Sc", "r²SCAN+rVV10": 65.4, "r²SCAN": 65.9, "PBEsol": 65.5, "LDA": 66.9}], "agreement": {"margin": 0.3, "all methods": {"on_each_member's_sign": {"agree": 6, "disagree": 0}, "on_each_pair's_order": {"agree": 13, "disagree": 0, "too_close_to_tell": 2}}, "r²SCAN against r²SCAN+rVV10": {"on_each_member's_sign": {"agree": 6, "disagree": 0}, "on_each_pair's_order": {"agree": 14, "disagree": 0, "too_close_to_tell": 1}, "mean_difference": 0.633, "mean_absolute_difference_as_percent_of_the_mean_size": 1.0, "mean_absolute_difference_in_changes_between_members_as_percent_of_their_mean_size": 7.2}, "PBEsol against r²SCAN+rVV10": {"on_each_member's_sign": {"agree": 6, "disagree": 0}, "on_each_pair's_order": {"agree": 13, "disagree": 0, "too_close_to_tell": 2}, "mean_difference": 0.233, "mean_absolute_difference_as_percent_of_the_mean_size": 0.7, "mean_absolute_difference_in_changes_between_members_as_percent_of_their_mean_size": 17.0}, "LDA against r²SCAN+rVV10": {"on_each_member's_sign": {"agree": 6, "disagree": 0}, "on_each_pair's_order": {"agree": 14, "disagree": 0, "too_close_to_tell": 1}, "mean_difference": 1.68, "mean_absolute_difference_as_percent_of_the_mean_size": 2.5, "mean_absolute_difference_in_changes_between_members_as_percent_of_their_mean_size": 8.9}}}]}